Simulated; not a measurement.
{"formula": "Ni2RuCu", "space_group": "P4/mmm", "property": "electric field gradients and quadrupole couplings", "method": {"name": "r²SCAN", "program": "our DFT code", "known_error": "In our tests on 74 crystals, none a known magnet or with a U, 83 quadrupole couplings lay typically 10% from the measured ones, but small ones can be far off, and in four salts with nearly degenerate d orbitals Fe's Mössbauer splittings were mostly 1.6 to 3 times too large."}, "notes": ["The gradients are for atoms at rest. Vzz is the tensor's principal value of largest size. A coupling is the size of eQVzz/h, for the isotope's tabulated quadrupole moment Q (Stone, IAEA, INDC(NDS)-0833, 2021).", "The gradient at Ni is less sure than the known error says. In our repeats of gradients over 0.3 × 10²¹ V/m² that passed our other checks, our DFT code's and VASP's sizes differed by over a quarter at 17 of 48 sites of Ni and 12 of 44 of Ir, against 4% of all others.", "The gradients are those of the magnetic state, whose order, uneven filling of the orbitals or slight distortion can give a site a gradient or an asymmetry that the structure's symmetry forbids. Where it makes a site's atoms differ, the largest is given. An NQR line leaves out the hyperfine field of that order, which would split it."], "caution": "Some of these results are doubtful; see the notes after them.", "structure": {"cell": {"a": 2.563, "c": 7.02}, "sites": [["Ni", "2g", 0, 0, 0.2549], ["Ru", "1c", 0.5, 0.5, 0], ["Cu", "1d", 0.5, 0.5, 0.5]], "relaxed_in": "r²SCAN", "starting_structure": "a calculated one from the Alexandria database"}, "values": {"sites": {"Ni": {"Vzz_1e21_V_per_m2": -0.68, "asymmetry": 0.0, "isotope": "61Ni", "quadrupole_coupling_size_MHz": 2.66, "highest_NQR_line_MHz": 1.33}, "Ru": {"Vzz_1e21_V_per_m2": -1.3, "asymmetry": 0.0, "isotope": "101Ru", "quadrupole_coupling_size_MHz": 14.4, "highest_NQR_line_MHz": 4.33}, "Cu": {"Vzz_1e21_V_per_m2": 0.71, "asymmetry": 0.0, "Vzz_axis": "along c", "isotope": "63Cu", "quadrupole_coupling_size_MHz": 3.76, "highest_NQR_line_MHz": 1.88}}}, "ground_state": {"method": "r²SCAN", "program": "our DFT code", "energy_above_hull_meV_per_atom": 101, "magnetic_order": "ferromagnetic", "kind_of_order_is_decided_in_this_method": false}, "notes_on_the_results": {"notes": ["By Löwdin's projections, Cu's d orbitals hold 9.76 electrons, and dxy + dx²−y² − (dxz + dyz)/2 − dz² is +0.02, with z along the axis of Vzz. These counts move charge from anions to cations, so they compare only between sites with like neighbours, and to about 0.03 electron. A positive imbalance makes Vzz more positive, but uneven p orbitals, which aren't counted, often outweigh it.", "At Ni and Ru, a coarser mesh of k-points may change the gradient by up to a quarter, or by 0.04 × 10²¹ V/m² where it is small.", "The remaining notes are on the crystal's structure and ground state.", "The magnetic order is undecided, since the lowest states are too close to rank with confidence. DFT often gives a metal weak moments that the real one lacks, so this one's may not be real.", "The ground state leaves out spin–orbit coupling, which is strong on Ru, and can change or remove the moments, and with them the order and any gap."]}, "run_times": {"this_property": ["Our DFT code, r²SCAN single point with electric field gradients, 2 runs (4 atoms, spin-polarised): 32 s (8,192 k-points) and 68 s (21,142 k-points) on 16 vCPUs (AMD EPYC).", "Our DFT code, r²SCAN single point (4 atoms, 4,704 k-points, spin-polarised): 67 s on 4 vCPUs (AMD EPYC).", "Together these used 31 vCPU-minutes."]}}